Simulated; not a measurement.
{"formula": "CaSnSiO5", "space_group": "C2/c", "property": "the elastic constants, and the bulk, shear and Young's moduli", "method": {"name": "small strains, starting from the crystal as relaxed in PBE", "program": "our DFT code", "run_in": "PBE", "as_run": ["Our DFT code strained the relaxed crystal, in PBE."], "in_general": "The cell is strained slightly along each independent direction, its atoms are relaxed, and the elastic constants are read from the stresses, in the ground state's own method and magnetic order. The moduli are Hill's means for a dense polycrystal at 0 K. They say how a perfect crystal gives at first, and nothing of when it yields or breaks. Our DFT code, VASP or ABINIT gives the forces and stresses, and our own scripts fit the constants to them. Outside our DFT code they also relax the atoms, and they correct VASP's stress for its cutoff."}, "notes": ["Our DFT code strained the relaxed crystal, in PBE."], "caution": "Some of these results are doubtful; see the notes after them.", "values": {"bulk_modulus_in_GPa": null, "shear_modulus_in_GPa": null, "Young's_modulus_in_GPa": null}, "structure": {"cell": {"a": 6.798, "b": 8.981, "c": 7.264, "beta": 113.69}, "sites": [["Ca", "4e", 0, 0.3369, 0.25], ["Sn", "4a", 0, 0, 0], ["Si", "4e", 0, 0.6807, 0.25], ["O", "4e", 0, 0.0886, 0.25], ["O", "8f", 0.1086, 0.2141, 0.6278], ["O", "8f", 0.1746, 0.4349, 0.9106]], "relaxed_in": "PBE", "starting_structure": "a measured one from the Crystallography Open Database"}, "notes_on_the_results": {"notes": ["Stiffness: a strain of about 1% moves atoms by up to 0.20 Å, too far for the stresses to be taken as linear in it, so there are no reliable elastic constants. The crystal is very soft along that motion, or unstable. Atoms of the site Ca move furthest, one of them roughly along c, under the strain ε₅ = −1.5%, ε₆ = +1.5% (x along a and y in the plane of a and b).", "A linear fit to the stresses all the same gives, in GPa, C₁₁ = 153, C₁₂ = 64.4, C₁₃ = 55.0, C₂₂ = 283, C₂₃ = 81.8, C₃₃ = 187, C₄₄ = 39.2, C₅₅ = 74.7, C₆₆ = 27.0, C₁₅ = 31.7, C₂₅ = 3.6, C₃₅ = −12.1, C₄₆ = 21.8 (atoms relaxed under strains of about 1%, x along a and y in the plane of a and b). Hill's mean of those gives a bulk modulus of 108 GPa and a shear modulus of 43.6 GPa. These numbers may be far off, and don't count as results."]}, "run_times": {"this_calculation": ["Our DFT code, PBE relaxation in a fixed cell for the elastic constants, 8 runs (16 atoms, 100 k-points): from 7 s (5 steps) to 26 s (7 steps) on 16 vCPUs, summing to 1.9 min."]}}